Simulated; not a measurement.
{"formula": "Tl5AcTe4", "space_group": "C2/m", "property": "orbital make-up of the electronic states", "method": {"name": "r²SCAN+rVV10, with Löwdin's projections of the states", "program": "our DFT code", "known_error": "In our tests on 61 crystals, our DFT code and VASP agreed within 0.05 eV on a centre and 1 point on a share nine times in ten, but another choice of orbitals often changes a share by 10 to 60% of itself, and typically moves a centre by 0.1 eV, or by 0.3 for an early metal's d and 0.7 for a metal's p."}, "notes": ["Our DFT code projects the states on free atoms' orbitals, made orthogonal by Löwdin's method, and our own script averages over energy, so counts and shares are approximate.", "A shell's centre is the mean energy of the middle 80% of its filled states, over all its element's atoms, and its marks are the means around their 10% and 90% points. Its count includes its share of the bonds, so a formally empty shell has one too.", "The shares of the highest filled and the lowest empty state are means over any states that are degenerate with them. Those within 0.3 eV can differ, since a flatter band nearby can outweigh that state.", "The rest of the states lies in shells that aren't named, such as most elements' outer s, or in no orbital, as between the atoms. Most metals' empty p shells aren't projected on, so their neighbours' counts and shares take in part of that weight.", "The d shell of Ac is wide enough to take in part of the neighbours' states, so its weight in the filled states can be too high.", "The f shell of Ac is empty in the free atom, so its count is mixed in from other states, and its weight in the filled states depends much on the projection.", "These states are calculated without spin–orbit coupling, which would split Te 5p and Tl 6p.", "The remaining notes are on the crystal's structure and ground state.", "Without spin–orbit coupling, a narrow gap in r²SCAN+rVV10 of a compound of Sb, Te, Hg or Tl can be too wide as well as too narrow.", "With spin–orbit coupling a gap in r²SCAN+rVV10 is usually too narrow, so it needn't be nearer the real one than the gap without."], "caution": "The crystal's structure or ground state is in some doubt; see the notes after the results.", "structure": {"cell": {"a": 17.599, "b": 4.806, "c": 9.105, "beta": 110.79}, "sites": [["Tl", "2a", 0, 0, 0], ["Tl", "4i", 0.2547, 0, 0.37], ["Tl", "4i", 0.3676, 0, 0.025], ["Ac", "2c", 0, 0, 0.5], ["Te", "4i", 0.177, 0, 0.7899], ["Te", "4i", 0.4311, 0, 0.6766]], "relaxed_in": "r²SCAN+rVV10", "starting_structure": "a calculated one from the Alexandria database"}, "values": {"filled_shells": {"Tl 6s": {"electrons_per_atom": 1.8, "centre_eV": -5.08, "lower_mark_eV": -7.0, "upper_mark_eV": -1.1}, "Tl 6p": {"electrons_per_atom": 1.2, "centre_eV": null, "lower_mark_eV": null, "upper_mark_eV": -1.0}, "Ac 6d": {"electrons_per_atom": 1.9, "centre_eV": null, "lower_mark_eV": null, "upper_mark_eV": -0.7}, "Ac 5f": {"electrons_per_atom": 0.4, "centre_eV": -2.83, "lower_mark_eV": -9.8, "upper_mark_eV": -0.6}, "Te 5s": {"electrons_per_atom": 1.7, "centre_eV": -10.34, "lower_mark_eV": -11.6, "upper_mark_eV": -8.3}, "Te 5p": {"electrons_per_atom": 4.4, "centre_eV": -1.69, "lower_mark_eV": -4.2, "upper_mark_eV": -0.6}}, "shares_within_0.3_eV_of_the_valence_band_top_percent": {"Te 5p": 66, "Tl 6s": 18, "Tl 6p": 8, "Ac 6d": 4, "Ac 5f": 3, "Te 5s": 1, "the rest": 2}, "shares_within_0.3_eV_of_the_conduction_band_bottom_percent": {"Tl 6p": 71, "Te 5p": 15, "Te 5s": 6, "Tl 6s": 3, "Ac 6d": 2, "Ac 5f": 1, "the rest": 3}, "shares_of_the_highest_filled_state_percent": {"Te 5p": 67, "Tl 6s": 21, "Tl 6p": 7, "Ac 5f": 2, "the rest": 2}, "shares_of_the_lowest_empty_state_percent": {"Tl 6p": 71, "Te 5p": 15, "Te 5s": 8, "Ac 6d": 2, "Ac 5f": 1, "the rest": 3}}, "ground_state": {"method": "r²SCAN+rVV10", "program": "our DFT code", "energy_above_hull_meV_per_atom": 47, "magnetic_order": "none"}, "notes_on_the_results": {"notes": ["Part of Tl 6p lies far down, among the s bands, which pull its lower mark down to −10.4 eV, and can pull its centre too, which comes out at −3.63 eV, so neither is given as a value.", "Part of Ac 6d lies far down, among the s bands, which pull its lower mark down to −10.2 eV, and can pull its centre too, which comes out at −2.88 eV, so neither is given as a value.", "Energies are from the valence-band top, and states are counted down to −12 eV, or −17 for Tl 6s, Tl 6p, Ac 6d, Te 5s and Te 5p. A shell may have gaps between its marks, so its centre is a mean and needn't be a level. Weight in a distant band can pull a mark far out, and the centre too.", "The remaining notes are on the crystal's structure and ground state.", "The crystal's relaxation moved far from the starting structure."]}, "run_times": {"this_property": ["Our DFT code, r²SCAN+rVV10 single point with density of states (10 atoms, 196 k-points, 1,008-point k-mesh for the density of states): 1.7 min on 16 vCPUs (Intel Xeon)."]}}